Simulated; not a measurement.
{"formula": "Mg5Au3", "space_group": "P6_3/mcm", "property": "Mössbauer parameters", "of": {"nucleus": "197Au"}, "method": {"name": "r²SCAN", "program": "dft", "known_error": "In our tests on ten salts, and no alloy, its splittings missed the measured ones by 0.4 mm/s on average, and by as much where they were small."}, "notes": ["The parameters are for atoms at rest. They are calculated with harder PAW data than usual. Velocities are for the γ ray of 77.3 keV.", "Spin–orbit coupling is left out, which can move the gradients at and beside Au. In our tests it moved some heavy elements' by next to nothing, and Bi's in Bi₂Se₃ by over half.", "The line was fitted to shifts from −1.47 to +2.45 mm/s, so one outside that range may be further off."], "caution": "Some of these results are doubtful; see the notes after them.", "values": {"sites": {"Au": {"isomer_shift_mm_per_s": null, "quadrupole_splitting_mm_per_s": null}}}, "structure": {"cell": {"a": 7.958, "c": 5.599}, "sites": [["Mg", "4d", "1/3", "2/3", 0], ["Mg", "6g", 0.2581, 0, 0.25], ["Au", "6g", 0.6137, 0, 0.25]], "relaxed_in": "r²SCAN", "starting_structure": "a calculated one from the Alexandria database"}, "ground_state": {"method": "r²SCAN", "program": "dft", "energy_above_hull_meV_per_atom": 0, "magnetic_order": "none"}, "notes_on_the_results": {"notes": ["At Au the isomer shift comes out as +5.77 mm/s.", "At Au the quadrupole splitting comes out as 0.79 mm/s in size. That isn't given as a value, since a coarser mesh of k-points changes it by 0.18 mm/s.", "The isomer shift is against a source in Pt, from the density at the nucleus by a straight line that is fitted to the measured shifts of 12 sites. It misses those by nearly a fifth of their range, so the shift isn't given as a value."]}, "run_times": {"this_property": ["r²SCAN single point with electric field gradients (16 atoms, 768 k-points, 800 eV cutoff): 44 s on 16 vCPUs (Intel Xeon).", "r²SCAN single point with electric field gradients (16 atoms, 441 k-points, 800 eV cutoff): 1.7 min on 4 vCPUs (Intel Xeon).", "Together these used 19 vCPU-minutes."]}}